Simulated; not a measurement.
{"material": "amorphous SiO₂/largely crystalline HfO₂ with an oxide layer of 75% La and 25% Rb", "family": "dipole layers between amorphous silica and largely crystalline hafnia", "design": {"dopant": "Rb", "codopant": "La", "share": 75}, "added_cations_1e14_per_cm2": {"La": 5.44, "Rb": 1.81}, "method": "Learned potentials made this structure. NEP89 quenched the two films, and PET-MAD relaxed them, and then, with every mass set to 25 u, melted the middle of the stack at 5000 K, held it at 3200 K for 4.5 ps, cooled it to 1400 K in 9 ps and then to 100 K, and relaxed it. r²SCAN at 500 eV (PAW, Γ point, dipole correction) then relaxed it for up to 12 steps, towards 0.12 eV/Å. Atoms tagged 0 stayed where the potentials put them, and those tagged 2 moved as one body. The undoped stacks' and crystalline oxides' values were calculated beforehand in the DFT code, with the same PAW files. A threshold shift is the vacuum step of a blank, which is the same stack with a layer of HfO₂, less this stack's.", "check_against_measurements": "This method missed its check: for six elements, differences between mean shifts were 0.32 V off, where 0.25 was allowed and predicting no change gives 0.44. That supports a large change's direction, and not its size. The other quantities are unchecked. No measured shift was compared for Rb.", "limits": "There is no silicon channel, gate metal or fixed charge, and the layer was put at the interface by hand. The potentials have no explicit long-range electrostatics. PET-MAD's energies favour large dipoles more than r²SCAN's do, so it probably exaggerates differences between layers. The slab's free faces can set its gap. The melt's height is fixed by an assumed volume for each oxide, which the added thickness mostly repeats.", "note": "This is one small glass. Its step scatters from glass to glass by 0.6 to 1.2 V, depending on the layer, so only the mean of many is a prediction. A state's shares are as the DFT code divides it among the atoms, and another division would give other shares.", "zero_of_the_shifts": "The blank only adds HfO₂ to HfO₂, which should shift nothing, yet its vacuum step lies 0.26 ± 0.05 V from that of the stack with no layer, for an unknown cause. So the zero of these shifts is unsure by about that much, and those from the blank were mostly more negative than the measured ones.", "threshold_shift_of_all_cells_V": {"mean": -1.153, "standard_error": 0.085, "cells": 126, "mean_from_the_stack_with_no_layer": -0.885}, "r2SCAN": {"vacuum_step_hafnia_less_silica_eV": -0.708, "slab_gap_eV": 3.392, "highest_filled_state_shares": {"O": 0.94, "Si": 0.05, "Hf": 0.0, "Rb": 0.0, "La": 0.01}, "lowest_empty_state_shares": {"O": 0.48, "Si": 0.03, "Hf": 0.14, "Rb": 0.03, "La": 0.32}, "threshold_shift_V": -0.952, "largest_force_left_eV_per_angstrom": 0.115, "dopants": {"La": {"effective_coordination_number": 5.62, "oxygen_bond_angstrom": 2.437, "share_of_its_oxygens_on_Si": 0.43, "share_of_its_oxygens_on_Hf": 0.61}, "Rb": {"effective_coordination_number": 6.16, "oxygen_bond_angstrom": 3.042, "share_of_its_oxygens_on_Si": 0.93, "share_of_its_oxygens_on_Hf": 0.14}}, "Si_O_Si_bridges": 41, "oxygens_on_one_Si": 13, "O_O_bonds": 0}, "structure_from_the_learned_potentials": {"cell_angstrom": [10.5, 10.5, 29.0], "elements": "O O O O O O Si O O O O Si O Si O O O O O O Si Si O O O Si O O Si Si O O Si O O O Si Si O O O Si O Si O Si O O O O O Si Si Si O O Si Si O Si O Si O Si O O O Si O O O Si O Hf Hf O O Hf O Hf Hf O O Hf O O Hf O O O O O Hf Hf Hf O O O O O O Hf O Hf O O O Hf O Hf O Hf Hf Hf O O Hf O O O O O O Hf O O O O O O O O Hf O O O Hf Hf O O Hf Hf O O O Rb O La Rb La La O La O O O La La O O O O", "tags": "011100101001001010101011100101000010110010110100011001110010010011011101122211221122222221111111222122221222111221111121211112221121122121222111111111111111111111", "positions_angstrom": [[5.513, 0.102, 5.326], [9.582, 0.483, 9.505], [10.001, 6.361, 12.076], [6.039, 7.107, 10.279], [1.048, 9.253, 6.09], [4.401, 6.578, 8.214], [4.21, 3.726, 9.337], [0.268, 1.223, 5.285], [5.78, 1.121, 12.393], [9.171, 1.807, 7.271], [7.974, 6.078, 5.157], [5.434, 1.476, 13.953], [6.774, 4.021, 6.135], [9.333, 6.546, 7.898], [8.054, 0.108, 11.715], [2.059, 8.61, 8.403], [9.478, 8.663, 10.793], [5.366, 3.629, 8.217], [9.544, 6.473, 9.5], [2.837, 3.448, 8.776], [5.035, 7.719, 9.164], [8.251, 4.642, 5.935], [4.84, 4.003, 10.75], [7.121, 6.757, 12.633], [5.125, 0.128, 14.861], [6.03, 10.327, 8.34], [4.247, 4.987, 6.172], [6.227, 0.157, 9.907], [10.263, 1.562, 8.423], [2.315, 8.682, 9.965], [8.074, 7.434, 7.344], [4.642, 2.486, 5.918], [9.298, 1.867, 5.651], [9.106, 3.44, 5.213], [0.043, 0.22, 12.066], [2.879, 0.58, 5.825], [6.456, 10.457, 11.508], [10.399, 5.008, 12.943], [4.71, 0.629, 7.799], [7.489, 8.835, 5.23], [2.496, 10.38, 13.107], [4.408, 0.924, 6.209], [1.35, 7.582, 10.671], [1.669, 0.465, 11.879], [7.22, 0.104, 7.286], [6.874, 3.256, 15.871], [5.75, 8.758, 8.103], [9.016, 5.047, 7.325], [2.831, 7.26, 6.269], [1.775, 2.062, 11.555], [2.031, 10.16, 10.508], [1.318, 0.357, 6.205], [1.547, 7.996, 6.996], [0.923, 3.302, 10.832], [1.38, 5.124, 13.593], [1.852, 4.581, 10.976], [7.268, 7.373, 5.91], [4.265, 6.544, 6.592], [5.868, 9.057, 12.098], [5.257, 3.793, 6.604], [1.049, 0.831, 7.742], [5.854, 7.379, 11.913], [5.643, 7.14, 5.95], [7.098, 10.354, 5.674], [5.492, 3.036, 16.762], [3.899, 8.397, 10.106], [0.276, 7.023, 7.278], [9.449, 10.269, 10.95], [3.55, 4.988, 15.012], [0.141, 2.8, 9.445], [8.124, 0.929, 5.013], [10.259, 7.248, 10.766], [0.343, 9.572, 18.17], [0.377, 1.906, 23.556], [0.378, 7.161, 23.555], [5.63, 3.06, 23.978], [6.779, 2.224, 14.585], [5.593, 3.215, 18.826], [9.131, 8.311, 23.979], [9.128, 9.746, 22.451], [0.459, 0.302, 19.745], [9.127, 10.156, 20.341], [2.122, 8.309, 23.981], [7.377, 7.163, 23.56], [7.377, 0.657, 21.97], [3.877, 0.657, 21.968], [2.128, 4.496, 22.458], [5.628, 8.311, 23.987], [9.128, 5.869, 23.928], [3.059, 6.954, 16.673], [7.792, 9.86, 18.127], [4.261, 4.937, 18.178], [4.784, 5.604, 16.285], [2.109, 8.452, 17.648], [7.284, 0.402, 19.78], [9.221, 7.227, 19.699], [7.381, 3.383, 22.163], [3.878, 5.908, 21.973], [0.381, 5.9, 21.975], [3.731, 9.403, 18.405], [0.379, 3.374, 22.166], [3.877, 7.159, 23.559], [5.625, 0.619, 23.925], [2.126, 9.744, 22.45], [2.065, 4.66, 20.242], [0.378, 8.624, 22.156], [2.13, 5.867, 23.929], [5.629, 4.5, 22.454], [2.159, 1.1, 18.527], [3.858, 0.479, 19.757], [8.282, 2.977, 16.648], [5.627, 9.748, 22.455], [9.131, 4.498, 22.457], [7.366, 6.149, 19.7], [2.507, 9.608, 15.987], [5.607, 4.661, 20.378], [1.849, 3.118, 18.805], [5.626, 9.92, 20.379], [2.126, 3.056, 23.986], [5.531, 7.4, 15.643], [3.878, 3.382, 22.169], [9.105, 4.73, 20.244], [5.53, 7.169, 19.553], [3.923, 6.031, 19.866], [2.242, 7.139, 19.471], [9.126, 0.616, 23.923], [3.878, 8.631, 22.17], [0.377, 0.65, 21.971], [7.212, 4.64, 18.387], [0.416, 7.051, 17.621], [7.376, 5.91, 21.975], [5.488, 1.066, 18.547], [0.41, 6.086, 19.64], [9.128, 3.059, 23.983], [5.626, 5.869, 23.928], [3.776, 2.606, 19.569], [7.378, 1.913, 23.552], [8.93, 3.498, 18.573], [7.377, 8.631, 22.169], [2.126, 0.614, 23.922], [3.877, 1.909, 23.554], [9.196, 8.318, 17.783], [2.136, 9.958, 20.422], [10.468, 2.206, 19.243], [9.015, 8.385, 15.832], [9.255, 0.533, 14.764], [7.495, 2.352, 19.478], [5.796, 8.742, 17.631], [7.633, 4.372, 10.521], [3.78, 8.736, 14.184], [1.324, 5.298, 15.957], [10.175, 3.706, 11.928], [3.476, 4.511, 12.645], [7.507, 7.139, 17.828], [6.594, 4.815, 15.447], [4.135, 2.404, 14.092], [3.376, 1.333, 16.234], [7.874, 6.699, 14.779], [9.481, 5.033, 14.283], [0.26, 4.557, 18.223], [2.158, 3.256, 16.863], [4.453, 6.916, 12.588]]}, "structure_after_r2SCAN": {"cell_angstrom": [10.5, 10.5, 29.0], "elements": "O O O O O O Si O O O O Si O Si O O O O O O Si Si O O O Si O O Si Si O O Si O O O Si Si O O O Si O Si O Si O O O O O Si Si Si O O Si Si O Si O Si O Si O O O Si O O O Si O Hf Hf O O Hf O Hf Hf O O Hf O O Hf O O O O O Hf Hf Hf O O O O O O Hf O Hf O O O Hf O Hf O Hf Hf Hf O O Hf O O O O O O Hf O O O O O O O O Hf O O O Hf Hf O O Hf Hf O O O Rb O La Rb La La O La O O O La La O O O O", "tags": "011100101001001010101011100101000010110010110100011001110010010011011101122211221122222221111111222122221222111221111121211112221121122121222111111111111111111111", "positions_angstrom": [[5.513, 0.102, 5.326], [9.567, 0.505, 9.487], [9.934, 6.477, 12.058], [6.029, 7.101, 10.221], [1.048, 9.253, 6.09], [4.401, 6.578, 8.214], [4.22, 3.667, 9.336], [0.268, 1.223, 5.285], [5.696, 1.075, 12.34], [9.171, 1.807, 7.271], [7.974, 6.078, 5.157], [5.336, 1.497, 13.872], [6.774, 4.021, 6.135], [9.333, 6.546, 7.898], [8.067, 0.234, 11.727], [2.059, 8.61, 8.403], [9.399, 8.738, 10.795], [5.366, 3.629, 8.217], [9.552, 6.534, 9.495], [2.837, 3.448, 8.776], [5.012, 7.735, 9.149], [8.251, 4.642, 5.935], [4.869, 3.917, 10.739], [7.107, 6.648, 12.507], [4.997, 0.193, 14.835], [6.03, 10.327, 8.34], [4.247, 4.987, 6.172], [6.259, 0.162, 9.894], [10.263, 1.562, 8.423], [2.314, 8.777, 9.949], [8.074, 7.434, 7.344], [4.642, 2.486, 5.918], [9.298, 1.867, 5.651], [9.106, 3.44, 5.213], [0.095, 0.294, 12.001], [2.879, 0.58, 5.825], [6.483, 10.464, 11.493], [10.419, 5.128, 12.872], [4.71, 0.629, 7.799], [7.489, 8.835, 5.23], [2.592, 10.48, 12.95], [4.408, 0.924, 6.209], [1.309, 7.745, 10.71], [1.715, 0.576, 11.775], [7.22, 0.104, 7.286], [6.823, 3.45, 15.586], [5.75, 8.758, 8.103], [9.016, 5.047, 7.325], [2.831, 7.26, 6.269], [1.788, 2.185, 11.502], [2.053, 10.294, 10.383], [1.318, 0.357, 6.205], [1.547, 7.996, 6.996], [0.921, 3.404, 10.756], [1.425, 5.352, 13.406], [1.814, 4.706, 10.839], [7.268, 7.373, 5.91], [4.265, 6.544, 6.592], [5.992, 9.03, 12.062], [5.257, 3.793, 6.604], [1.049, 0.831, 7.742], [5.869, 7.373, 11.847], [5.643, 7.14, 5.95], [7.098, 10.354, 5.674], [5.426, 3.447, 16.481], [3.893, 8.452, 10.089], [0.276, 7.023, 7.278], [9.444, 10.343, 10.952], [3.575, 5.251, 14.802], [0.119, 2.829, 9.415], [8.124, 0.929, 5.013], [10.226, 7.354, 10.75], [0.241, 9.917, 17.86], [0.28, 2.253, 23.197], [0.28, 7.508, 23.196], [5.533, 3.406, 23.619], [6.685, 2.273, 14.446], [5.505, 3.53, 18.522], [9.034, 8.657, 23.62], [9.031, 10.093, 22.092], [0.363, 0.642, 19.425], [9.024, 10.48, 19.986], [2.025, 8.655, 23.622], [7.28, 7.509, 23.2], [7.28, 1.004, 21.611], [3.779, 1.003, 21.609], [2.03, 4.842, 22.099], [5.531, 8.657, 23.628], [9.031, 6.215, 23.569], [3.066, 7.41, 16.273], [7.691, 10.204, 17.77], [4.077, 5.226, 17.846], [4.887, 5.753, 16.02], [1.988, 8.769, 17.331], [7.181, 0.742, 19.433], [9.139, 7.565, 19.371], [7.284, 3.73, 21.804], [3.78, 6.255, 21.614], [0.283, 6.246, 21.616], [3.626, 9.913, 17.857], [0.282, 3.72, 21.806], [3.78, 7.506, 23.2], [5.527, 0.966, 23.566], [2.029, 10.091, 22.09], [1.968, 4.997, 19.907], [0.28, 8.97, 21.797], [2.033, 6.213, 23.57], [5.532, 4.846, 22.094], [2.014, 1.442, 18.244], [3.768, 0.821, 19.401], [8.208, 3.184, 16.389], [5.53, 10.094, 22.096], [9.034, 4.844, 22.098], [7.271, 6.495, 19.331], [2.092, 9.852, 15.626], [5.513, 5.008, 20.024], [1.748, 3.446, 18.471], [5.519, 10.235, 20.011], [2.028, 3.402, 23.627], [5.585, 7.559, 15.346], [3.781, 3.729, 21.81], [8.995, 5.082, 19.896], [5.416, 7.489, 19.13], [3.827, 6.359, 19.514], [2.165, 7.476, 19.131], [9.029, 0.963, 23.564], [3.781, 8.977, 21.811], [0.28, 0.996, 21.612], [7.105, 4.982, 18.018], [0.34, 7.379, 17.297], [7.279, 6.256, 21.616], [5.448, 1.439, 18.259], [0.314, 6.422, 19.315], [9.031, 3.405, 23.624], [5.528, 6.215, 23.568], [3.672, 2.913, 19.241], [7.281, 2.26, 23.193], [8.842, 3.817, 18.268], [7.279, 8.977, 21.809], [2.029, 0.961, 23.562], [3.779, 2.256, 23.195], [9.109, 8.681, 17.472], [2.062, 10.259, 20.054], [10.355, 2.545, 18.925], [8.968, 8.729, 15.524], [9.306, 0.87, 14.641], [7.418, 2.704, 19.187], [5.721, 9.106, 17.192], [7.635, 4.432, 10.51], [3.644, 8.679, 14.091], [1.331, 5.595, 15.735], [10.194, 3.807, 11.893], [3.478, 4.582, 12.53], [7.46, 7.463, 17.477], [6.609, 4.968, 15.03], [4.072, 2.482, 13.933], [3.055, 1.415, 15.927], [7.949, 6.901, 14.588], [9.605, 5.164, 14.277], [0.177, 4.89, 17.906], [1.999, 3.484, 16.524], [4.432, 6.965, 12.466]]}, "run_times": ["melt and quench of 2 cells with the learned potential PET-MAD, 64 runs (162 atoms): 1,971 to 5,144 s each on 4 vCPUs (AMD EPYC, Intel Xeon).", "r²SCAN relaxation, 126 runs (162 atoms): 99 to 1,410 s each on 16 vCPUs (AMD EPYC, Intel Xeon).", "HSE06 single point, 4 runs (162 atoms): 381 to 1,614 s each on 16 vCPUs (AMD EPYC, Intel Xeon)."]}